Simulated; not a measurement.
{"material": "amorphous Er₀.₇Si₀.₃O₁.₆₅ on monolayer WS₂", "family": "amorphous insulators on monolayer channels", "design": {"channel": "WS2", "host": "Er", "guest": "Si", "share": 0.3, "nitrogen": 0}, "what": "one periodic stack of amorphous Er₀.₇Si₀.₃O₁.₆₅ and monolayer WS₂, with two interfaces", "formula": "Er30W12H8O75S24Si13", "method": "A stack is periodic, with one perfect trigonal prismatic sheet of 12 formula units between the two faces of a film of the insulator. The film was melted and quenched alone by the learned potential PET-MAD, with every mass set to 25 u, and four hydrogens on each face, which extra anions balance (two H₂O in an oxide). Restraints kept it within 21 Å, the anions apart, and each hydrogen on an anion near its face. That potential, with D3's dispersion, laid the sheet on the film and set the stack's height. Then r²SCAN+rVV10 relaxed its atoms for up to about eight steps at Γ, and r²SCAN at one other k-point lined up the sheet and the film's middle by the potentials at their atoms. The insulator's edges are medians over 6 cells of the glass alone, which PET-MAD quenched and r²SCAN relaxed. They are from PBE0 with 1/ε∞ of exact exchange, in one snapshot of PET-MAD's zero-point and 300 K vibrations. The sheet is cut from the 2H crystal, as r²SCAN+rVV10 relaxes that. Its edges are the free sheet's in HSE06, each moved as spin–orbit coupling moves r²SCAN's. The code is our DFT code, but for the crystal, the spin–orbit shifts and the glass's ε∞, which are VASP's.", "check_against_measurements": {"summary": "This method failed its check, against 20 barriers for holes by photoemission on MoS₂ and WS₂ of one or more layers. A change of insulator was 1.31 eV off (root mean square), where 0.5 was allowed and predicting no change gives 1.28. The values were 1.0 eV off, and the worst, one each of TiO₂ and ZnO, 2.5 eV. Three changes of channel on silica were 0.95 eV off, against 0.57. Six conduction edges by internal photoemission were from 0.4 eV too low to 1.4 eV too high. These figures are from before hydrogen was tethered to the anions in the melt. The channel's gap, which the barrier for electrons subtracts, is unchecked, as are the density, the permittivity and the bonds.", "properties": {}}, "known_limit": "Where our DFT code holds a lanthanide's 4f shell in the core, it uses pslibrary's PAW files with an added f projector. That projector was set by agreement with VASP, so a repeat in VASP isn't wholly independent.", "caveats": ["The barriers rest on the dipoles of the film's faces, which the potential and the assumed amount of hydrogen set, and the standard errors leave that out. The potential feels no long-range field, and nothing keeps a film unpolarised. So a stack's barriers are for the film's middle, between faces whose own can differ by 2 eV. An insulator that is grown on a sheet may meet it quite differently, and its screening of the sheet's gap isn't included.", "A stack has a gap if r²SCAN gives it over 0.3 eV at its one k-point. The others are averaged in, and the mean is unsound if they are the majority.", "The learned potential treated Er as Y. DFT has Er with its 4f shell in the core, so the edges leave out any 4f levels.", "By our own rule, a cell is partly crystallised if its cations' strongest Bragg peak is over half a perfect crystal's. Glassy ones have 0.15 to 0.4 of it, and some lie between.", "The hybrid's gaps of these glasses can miss those of real films by about 2 eV either way. Silica's is 9.9 eV against a measured 8.9 (Afanas'ev and Stesmans, 2000).", "The quick quench leaves defects in some films, such as molecules of water, or silicon with under four anions."], "this_stack": {"electron_barrier_ev": 3.436, "hole_barrier_ev": 0.955, "r2scan_gap_at_one_k_point_ev": 1.537}, "mean_of_all_stacks": {"electron_barrier_ev": 2.783, "hole_barrier_ev": 1.609, "percent_with_a_gap": 100.0}, "partly_crystallised": false, "strongest_bragg_peak_of_the_cations": 0.213, "closest_pair_across_without_hydrogen": {"atoms": "S–O", "angstrom": 2.94}, "hydrogens_on_no_anion": 0, "quench_ps": 14.4, "structure_from_learned_potential": {"lattice_angstrom": [[10.97, 0.0, 0.0], [-5.485, 9.5, 0.0], [0.0, 0.0, 26.173]], "sites_fractional": [["W", 0.154, 0.6702, 0.0539], ["S", 0.8211, 0.3371, 0.9941], ["S", 0.8205, 0.3367, 0.1132], ["W", 0.3201, 0.0024, 0.0538], ["S", 0.9876, 0.67, 0.994], ["S", 0.9873, 0.6705, 0.1135], ["W", 0.154, 0.1699, 0.0543], ["S", 0.822, 0.8374, 0.9935], ["S", 0.8209, 0.8376, 0.113], ["W", 0.3209, 0.5034, 0.0542], ["S", 0.9885, 0.1707, 0.994], ["S", 0.9866, 0.1694, 0.1136], ["W", 0.4862, 0.8359, 0.0532], ["S", 0.1545, 0.5032, 0.9946], ["S", 0.1542, 0.5036, 0.1137], ["W", 0.4873, 0.3368, 0.054], ["S", 0.1547, 0.0047, 0.9942], ["S", 0.1543, 0.0033, 0.1136], ["W", 0.6546, 0.6715, 0.0531], ["S", 0.3195, 0.3365, 0.9953], ["S", 0.3215, 0.337, 0.114], ["W", 0.8217, 0.0038, 0.0532], ["S", 0.4864, 0.6687, 0.9936], ["S", 0.4883, 0.671, 0.1132], ["W", 0.6542, 0.1705, 0.0532], ["S", 0.3201, 0.8364, 0.9939], ["S", 0.321, 0.8367, 0.1134], ["W", 0.8214, 0.5041, 0.0537], ["S", 0.4874, 0.1698, 0.9945], ["S", 0.4875, 0.1695, 0.1132], ["W", 0.988, 0.8371, 0.0537], ["S", 0.6543, 0.5029, 0.9942], ["S", 0.6547, 0.5058, 0.1122], ["W", 0.9876, 0.3363, 0.0539], ["S", 0.6543, 0.0035, 0.9937], ["S", 0.6538, 0.0041, 0.112], ["O", 0.7482, 0.4123, 0.4454], ["Er", 0.305, 0.3685, 0.7387], ["O", 0.9473, 0.3929, 0.7638], ["O", 0.8246, 0.7357, 0.4377], ["Er", 0.4955, 0.149, 0.5586], ["Si", 0.6624, 0.6975, 0.4393], ["Er", 0.1085, 0.1162, 0.4952], ["Er", 0.5464, 0.3802, 0.6626], ["O", 0.5832, 0.5844, 0.3948], ["O", 0.4882, 0.2434, 0.4777], ["O", 0.5964, 0.613, 0.4929], ["O", 0.0843, 0.0442, 0.4137], ["O", 0.6483, 0.8407, 0.4378], ["Er", 0.2929, 0.8504, 0.7449], ["O", 0.2281, 0.7726, 0.5422], ["Er", 0.7138, 0.1991, 0.2252], ["O", 0.2332, 0.5366, 0.7548], ["O", 0.0172, 0.4616, 0.4804], ["Si", 0.4142, 0.5763, 0.3166], ["Si", 0.1491, 0.8722, 0.556], ["O", 0.8466, 0.867, 0.3366], ["O", 0.8113, 0.5562, 0.653], ["O", 0.3824, 0.214, 0.7305], ["O", 0.2775, 0.8669, 0.3685], ["Er", 0.1568, 0.4592, 0.4243], ["Er", 0.4245, 0.3615, 0.4175], ["Si", 0.4041, 0.2922, 0.843], ["O", 0.0277, 0.0493, 0.6417], ["O", 0.7767, 0.101, 0.7685], ["O", 0.159, 0.9366, 0.7265], ["O", 0.7895, 0.6173, 0.5542], ["O", 0.2387, 0.3227, 0.4548], ["O", 0.9493, 0.0436, 0.8534], ["Er", 0.5943, 0.9746, 0.8159], ["Si", 0.5142, 0.214, 0.7584], ["O", 0.094, 0.652, 0.7136], ["O", 0.9011, 0.7802, 0.775], ["Er", 0.8004, 0.9523, 0.6345], ["O", 0.7346, 0.8293, 0.5581], ["Si", 0.5059, 0.9093, 0.64], ["Er", 0.931, 0.6108, 0.479], ["Er", 0.0919, 0.356, 0.3057], ["O", 0.0967, 0.263, 0.5478], ["O", 0.5446, 0.982, 0.5836], ["O", 0.0915, 0.2018, 0.7653], ["O", 0.52, 0.7663, 0.6324], ["Er", 0.6781, 0.702, 0.7601], ["O", 0.1009, 0.1472, 0.2988], ["O", 0.0391, 0.8393, 0.5117], ["Si", 0.3443, 0.7682, 0.5018], ["O", 0.1267, 0.4415, 0.8651], ["O", 0.8847, 0.0892, 0.483], ["O", 0.6995, 0.9788, 0.227], ["O", 0.5389, 0.2951, 0.8129], ["O", 0.8659, 0.1855, 0.6189], ["O", 0.3797, 0.4183, 0.8206], ["O", 0.9737, 0.2722, 0.3771], ["O", 0.0191, 0.6682, 0.4046], ["O", 0.2712, 0.1365, 0.838], ["O", 0.5289, 0.5161, 0.7206], ["Si", 0.4324, 0.6394, 0.5922], ["O", 0.1399, 0.5745, 0.3447], ["O", 0.5696, 0.7622, 0.8146], ["Er", 0.7646, 0.2616, 0.3489], ["O", 0.462, 0.7367, 0.3335], ["O", 0.5521, 0.5819, 0.2904], ["O", 0.5342, 0.5685, 0.5872], ["O", 0.6896, 0.1902, 0.5078], ["O", 0.2997, 0.5249, 0.2651], ["O", 0.0972, 0.818, 0.6149], ["O", 0.635, 0.999, 0.678], ["O", 0.6315, 0.3503, 0.2132], ["O", 0.4839, 0.0544, 0.7655], ["Er", 0.3398, 0.6069, 0.831], ["O", 0.6489, 0.3009, 0.7205], ["O", 0.6594, 0.3626, 0.5878], ["Er", 0.4838, 0.9022, 0.3944], ["Er", 0.6725, 0.8519, 0.2974], ["Si", 0.1313, 0.7161, 0.3566], ["O", 0.945, 0.5078, 0.5752], ["Er", 0.1419, 0.6364, 0.6264], ["Er", 0.9534, 0.2368, 0.8198], ["Si", 0.8043, 0.5075, 0.5948], ["O", 0.2995, 0.6811, 0.4497], ["O", 0.4562, 0.9266, 0.4826], ["Er", 0.5464, 0.3508, 0.292], ["Er", 0.9204, 0.2936, 0.5332], ["O", 0.6959, 0.0131, 0.3495], ["Si", 0.6692, 0.6617, 0.5486], ["O", 0.0529, 0.4242, 0.6745], ["O", 0.7437, 0.1353, 0.8705], ["O", 0.2718, 0.5409, 0.6077], ["Si", 0.6352, 0.2519, 0.4593], ["O", 0.7776, 0.801, 0.6883], ["Er", 0.6633, 0.9604, 0.5121], ["Er", 0.1826, 0.0218, 0.3484], ["O", 0.4353, 0.7166, 0.5373], ["Er", 0.2396, 0.0743, 0.6572], ["Er", 0.8811, 0.0333, 0.3975], ["Er", 0.7919, 0.2227, 0.7017], ["Er", 0.9521, 0.7638, 0.696], ["Er", 0.0784, 0.0123, 0.7957], ["O", 0.2528, 0.0425, 0.5572], ["O", 0.346, 0.8447, 0.6613], ["Er", 0.8389, 0.6668, 0.358], ["O", 0.3481, 0.8035, 0.8174], ["O", 0.3012, 0.3047, 0.6561], ["O", 0.5966, 0.1786, 0.2894], ["O", 0.0538, 0.7758, 0.3179], ["O", 0.459, 0.342, 0.9017], ["Er", 0.1051, 0.2792, 0.6272], ["Si", 0.0799, 0.5, 0.7307], ["O", 0.3817, 0.2251, 0.3512], ["O", 0.7336, 0.4469, 0.3333], ["O", 0.452, 0.1589, 0.6359], ["O", 0.8919, 0.2951, 0.2725], ["O", 0.6086, 0.1453, 0.4119], ["O", 0.3101, 0.4524, 0.3554], ["H", 0.3394, 0.5616, 0.2321], ["H", 0.6512, 0.4199, 0.1873], ["H", 0.0223, 0.0788, 0.279], ["H", 0.6987, 0.9412, 0.1937], ["H", 0.4715, 0.2739, 0.9206], ["H", 0.7323, 0.1605, 0.9045], ["H", 0.8842, 0.9895, 0.8798], ["H", 0.1072, 0.4445, 0.9009]]}, "structure_after_r2scan": {"lattice_angstrom": [[10.97, 0.0, 0.0], [-5.485, 9.5, 0.0], [0.0, 0.0, 26.173]], "sites_fractional": [["W", 0.0964, 0.6599, 0.0533], ["S", 0.7631, 0.3269, 0.9934], ["S", 0.7639, 0.3256, 0.1128], ["W", 0.2626, 0.9926, 0.0531], ["S", 0.9295, 0.6598, 0.9934], ["S", 0.9301, 0.6604, 0.1134], ["W", 0.0969, 0.1603, 0.0531], ["S", 0.7636, 0.827, 0.9931], ["S", 0.7634, 0.8271, 0.1132], ["W", 0.2631, 0.4926, 0.0531], ["S", 0.9303, 0.16, 0.9929], ["S", 0.9301, 0.16, 0.1132], ["W", 0.4292, 0.8264, 0.0531], ["S", 0.0967, 0.4934, 0.9933], ["S", 0.0967, 0.493, 0.1131], ["W", 0.4297, 0.3267, 0.0532], ["S", 0.0964, 0.9933, 0.993], ["S", 0.0966, 0.9934, 0.1131], ["W", 0.5969, 0.6606, 0.0532], ["S", 0.2638, 0.3264, 0.9929], ["S", 0.2631, 0.3265, 0.1133], ["W", 0.7636, 0.9937, 0.053], ["S", 0.4298, 0.6598, 0.9931], ["S", 0.4296, 0.6599, 0.1131], ["W", 0.5957, 0.1597, 0.0531], ["S", 0.2627, 0.8261, 0.9931], ["S", 0.2629, 0.8265, 0.1132], ["W", 0.7634, 0.4938, 0.0535], ["S", 0.4287, 0.1594, 0.9935], ["S", 0.4288, 0.1594, 0.1131], ["W", 0.93, 0.8268, 0.0532], ["S", 0.597, 0.494, 0.9937], ["S", 0.5962, 0.4939, 0.1132], ["W", 0.9304, 0.3262, 0.053], ["S", 0.5962, 0.9934, 0.9931], ["S", 0.596, 0.9933, 0.1128], ["O", 0.77, 0.4045, 0.4416], ["Er", 0.3229, 0.3672, 0.7354], ["O", 0.9655, 0.3954, 0.7611], ["O", 0.838, 0.7287, 0.4394], ["Er", 0.5106, 0.1469, 0.5585], ["Si", 0.6785, 0.6988, 0.4408], ["Er", 0.1256, 0.1293, 0.4977], ["Er", 0.5589, 0.377, 0.6604], ["O", 0.5944, 0.5855, 0.3968], ["O", 0.5095, 0.2519, 0.4797], ["O", 0.6111, 0.6149, 0.4946], ["O", 0.0996, 0.0487, 0.418], ["O", 0.6705, 0.8457, 0.4402], ["Er", 0.3081, 0.8595, 0.7405], ["O", 0.2521, 0.7782, 0.5456], ["Er", 0.7285, 0.2048, 0.2379], ["O", 0.251, 0.5313, 0.7477], ["O", 0.0313, 0.4644, 0.4828], ["Si", 0.4284, 0.578, 0.3221], ["Si", 0.1657, 0.872, 0.5562], ["O", 0.8611, 0.8718, 0.3399], ["O", 0.8269, 0.5577, 0.6536], ["O", 0.3967, 0.2133, 0.7276], ["O", 0.301, 0.8741, 0.3739], ["Er", 0.1736, 0.4642, 0.429], ["Er", 0.4403, 0.3696, 0.4223], ["Si", 0.4113, 0.285, 0.8402], ["O", 0.0457, 0.0594, 0.6364], ["O", 0.8002, 0.108, 0.7623], ["O", 0.172, 0.9411, 0.7224], ["O", 0.8016, 0.6131, 0.5545], ["O", 0.2543, 0.3277, 0.4583], ["O", 0.9659, 0.0422, 0.8474], ["Er", 0.6145, 0.9716, 0.805], ["Si", 0.5293, 0.2151, 0.7557], ["O", 0.1141, 0.6567, 0.7119], ["O", 0.9183, 0.7795, 0.7716], ["Er", 0.8207, 0.9603, 0.634], ["O", 0.7528, 0.8325, 0.5597], ["Si", 0.5259, 0.914, 0.6403], ["Er", 0.9436, 0.6078, 0.4801], ["Er", 0.1079, 0.3596, 0.3134], ["O", 0.1129, 0.2757, 0.5484], ["O", 0.5651, 0.9863, 0.5838], ["O", 0.1089, 0.2015, 0.7602], ["O", 0.5415, 0.7715, 0.6343], ["Er", 0.6978, 0.7009, 0.7541], ["O", 0.1156, 0.151, 0.3081], ["O", 0.0518, 0.8249, 0.5127], ["Si", 0.3648, 0.7712, 0.5042], ["O", 0.1428, 0.4494, 0.8558], ["O", 0.9019, 0.0952, 0.4852], ["O", 0.7033, 0.9867, 0.2324], ["O", 0.5504, 0.2936, 0.8107], ["O", 0.8823, 0.1904, 0.618], ["O", 0.3855, 0.4107, 0.8189], ["O", 0.9905, 0.2784, 0.3831], ["O", 0.0378, 0.6756, 0.4079], ["O", 0.2787, 0.1299, 0.834], ["O", 0.5457, 0.5125, 0.719], ["Si", 0.4514, 0.6434, 0.5947], ["O", 0.1581, 0.5799, 0.3498], ["O", 0.5869, 0.7605, 0.8055], ["Er", 0.7875, 0.2801, 0.3582], ["O", 0.4833, 0.7411, 0.3381], ["O", 0.5577, 0.5723, 0.2935], ["O", 0.5523, 0.5713, 0.5895], ["O", 0.7049, 0.1901, 0.509], ["O", 0.3097, 0.5305, 0.2715], ["O", 0.1155, 0.8226, 0.6158], ["O", 0.6548, 0.0063, 0.6781], ["O", 0.6352, 0.3417, 0.2193], ["O", 0.4994, 0.0557, 0.7629], ["Er", 0.3577, 0.6073, 0.821], ["O", 0.6631, 0.3013, 0.7175], ["O", 0.6783, 0.3583, 0.5891], ["Er", 0.5053, 0.9076, 0.3978], ["Er", 0.689, 0.8606, 0.3024], ["Si", 0.154, 0.7244, 0.3614], ["O", 0.9632, 0.5109, 0.5762], ["Er", 0.1596, 0.6407, 0.6254], ["Er", 0.9727, 0.2347, 0.813], ["Si", 0.8204, 0.5068, 0.5957], ["O", 0.317, 0.6822, 0.4526], ["O", 0.4774, 0.929, 0.4843], ["Er", 0.5677, 0.3618, 0.3], ["Er", 0.9323, 0.296, 0.5349], ["O", 0.7169, 0.0192, 0.3526], ["Si", 0.6861, 0.6642, 0.5501], ["O", 0.0613, 0.4274, 0.6707], ["O", 0.7577, 0.1209, 0.8625], ["O", 0.2905, 0.5472, 0.6103], ["Si", 0.6508, 0.2505, 0.4604], ["O", 0.8019, 0.8075, 0.6853], ["Er", 0.6828, 0.9632, 0.5134], ["Er", 0.2064, 0.0321, 0.3554], ["O", 0.4568, 0.7207, 0.5395], ["Er", 0.251, 0.0783, 0.6542], ["Er", 0.8998, 0.0415, 0.4003], ["Er", 0.8111, 0.2319, 0.6976], ["Er", 0.9702, 0.7633, 0.6938], ["Er", 0.0911, 0.0112, 0.7899], ["O", 0.2662, 0.0434, 0.5553], ["O", 0.3649, 0.8483, 0.6607], ["Er", 0.8676, 0.6805, 0.3604], ["O", 0.3664, 0.8011, 0.8093], ["O", 0.3164, 0.307, 0.6542], ["O", 0.617, 0.1903, 0.3006], ["O", 0.0803, 0.7898, 0.3229], ["O", 0.4701, 0.3238, 0.8998], ["Er", 0.1214, 0.2863, 0.6266], ["Si", 0.0966, 0.5019, 0.7271], ["O", 0.402, 0.2353, 0.357], ["O", 0.7614, 0.4635, 0.3354], ["O", 0.4622, 0.1581, 0.634], ["O", 0.909, 0.3022, 0.2811], ["O", 0.6206, 0.1414, 0.4136], ["O", 0.3236, 0.4566, 0.3617], ["H", 0.354, 0.5405, 0.239], ["H", 0.6537, 0.4112, 0.1936], ["H", 0.0332, 0.0762, 0.2917], ["H", 0.684, 0.943, 0.1992], ["H", 0.562, 0.3322, 0.9004], ["H", 0.7438, 0.1462, 0.8962], ["H", 0.8845, 0.9852, 0.868], ["H", 0.0865, 0.4892, 0.8673]]}, "definitions": "The barrier for holes is the channel's valence edge less the insulator's, and that for electrons is the insulator's conduction edge less the channel's. By our own rule, the glass's valence edge passes over one filled level for every 20 anions, which in oxides usually puts it 0.2 to 0.7 eV under the highest, and with nitrogen can put it further. Its conduction edge passes over up to as many empty levels that are spread over fewer than ten atoms.", "run_times": ["r²SCAN and HSE06 on the channel in our DFT code, 2 runs (3 to 12 atoms): 22 to 28 s each on 16 vCPUs (AMD EPYC, Intel Xeon).", "melt, quench and vibrations of the glass with PET-MAD, 6 runs (106 atoms): 1,964 to 2,140 s each on 4 vCPUs (AMD EPYC).", "r²SCAN relaxation of the glass in our DFT code, 6 runs (106 atoms): 131 to 493 s each on 16 vCPUs (AMD EPYC, Intel Xeon).", "levels of the glass in our DFT code, once with HSE06 and twice with dielectric-dependent PBE0, 6 runs (106 atoms): 230 to 406 s each on 16 vCPUs (AMD EPYC, Intel Xeon).", "melt and quench of the film with PET-MAD, 16 runs (126 atoms): 1,386 to 2,159 s each on 4 vCPUs (AMD EPYC).", "relaxation of the sheet on the film with PET-MAD and D3, 16 runs (162 atoms): 389 to 537 s each on 4 vCPUs (AMD EPYC).", "r²SCAN+rVV10 relaxation of the stack in our DFT code, 16 runs (162 atoms): 60 to 355 s each on 16 vCPUs (AMD EPYC, Intel Xeon)."]}